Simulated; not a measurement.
{"formula": "Sr3Zn4Ga4", "space_group": "Immm", "property": "electric field gradients and quadrupole couplings", "method": {"name": "r²SCAN", "program": "dft", "known_error": "In our tests on 74 crystals, 83 quadrupole couplings of various elements lay typically 10% from the measured ones, and within 25% four times in five, though small ones can be far off."}, "caution": "Some of these results are doubtful; see the notes after them.", "values": {"sites": null}, "structure": {"cell": {"a": 4.361, "b": 4.417, "c": 26.065}, "sites": [["Sr", "2a", 0, 0, 0], ["Sr", "4j", 0.5, 0, 0.349], ["Zn", "4i", 0, 0, 0.2503], ["Zn", "4j", 0.5, 0, 0.0977], ["Ga", "4i", 0, 0, 0.45], ["Ga", "4j", 0.5, 0, 0.1961]], "relaxed_in": "r²SCAN", "starting_structure": "a calculated one from the Alexandria database"}, "ground_state": {"method": "r²SCAN", "program": "dft", "energy_above_hull_meV_per_atom": 29, "magnetic_order": "none"}, "notes_on_the_results": {"notes": ["The gradients are for atoms at rest. Vzz is the tensor's principal value of largest size, in 10²¹ V/m², and η its asymmetry. C_Q is the size of eQVzz/h, for ⁶⁹Ga, which has spin 3/2 and Q = +171 mb (Stone, IAEA, INDC(NDS)-0833, 2021). A site's number counts its element's sites in the structure's order. None is given as a value, since a gradient at Ga didn't settle.", "At Ga1, Vzz = +7.18 along a and η = 0.33, so ⁶⁹Ga has C_Q = 29.7 MHz and its NQR line at 15.1 MHz.", "The gradient at Ga2 didn't settle, since its Vzz of about −0.64 changes by 0.20 on a coarser mesh of k-points.", "By Löwdin's projections, Ga1's p orbital along the axis of Vzz holds 0.82 electrons, and the two across it 0.92 each on average. These counts move charge from anions to cations, so they compare only between sites with like neighbours, and to about 0.03 electron. In our tests an imbalance of under 0.2 electron followed the gradient poorly.", "Vzz at other sites: Sr1 +1.27, Sr2 −1.13, Zn1 −1.64, Zn2 +8.51.", "At another element's site that isn't called unsure, a coarser mesh of k-points may change the gradient by up to a quarter, or by 0.04 × 10²¹ V/m² where it is small."]}, "run_times": {"this_property": ["r²SCAN single point with electric field gradients, 2 runs (11 atoms): 11 s (400 k-points) and 18 s (768 k-points) on 16 vCPUs (AMD EPYC).", "r²SCAN single point (11 atoms, 400 k-points): 13 s on 16 vCPUs (AMD EPYC).", "Together these used 11 vCPU-minutes."]}}